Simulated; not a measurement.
{"formula": "TmNi2B2C", "space_group": "I4/mmm", "property": "relaxed structure and ground state", "method": {"name": "revPBE", "program": "our DFT code", "in_general": "The crystal is relaxed with density functional theory in our DFT code, a plane-wave PAW code, using revPBE, a GGA functional, with spin. DFT starts from a learned potential's guess (PET-MAD or PET-OMat) where that lies near the starting structure, and from the starting structure too where the guess goes far. A few collinear magnetic orders are tried wherever a moment survives, and the relaxation keeps the starting symmetry unless such an order lowers it. All this is at 0 K, for perfectly ordered crystals, without zero-point energy, spin–orbit coupling, a Hubbard U or long-range dispersion forces.", "caveats": ["Holding 4f in the core can leave false steps in formation energy against La and Lu, which keep it in the valence. We haven't measured them in revPBE. A frozen 4f shell overstates the lanthanides' contraction. In our r²SCAN tests against measured cells, insulators' volumes were typically 2% too large with Pr or Nd and 1 to 2% too small with Dy to Tm, against 0.5% too large with Y, La or Lu.", "Our PAW files hold the 4f electrons of Tm in the core, as those of a trivalent ion, so its 4f moments and levels are left out unless a method treats that shell by name."]}, "notes": ["Tm is calculated as trivalent, with its 4f electrons held in the core, so their moment and levels are left out. Its PAW file is pslibrary's, regenerated by Quantum ESPRESSO 7.5's atomic code with an added f projector that was set by agreement with VASP.", "Holding 4f in the core can leave false steps in formation energy against La and Lu, which keep it in the valence. We haven't measured them in revPBE. A frozen 4f shell overstates the lanthanides' contraction. In our r²SCAN tests against measured cells, insulators' volumes were typically 2% too large with Pr or Nd and 1 to 2% too small with Dy to Tm, against 0.5% too large with Y, La or Lu."], "values": {"volume_Å3_per_atom": 10.87, "density_g_per_cm3": 8.14, "formation_energy_eV_per_atom": -0.502, "band_gap_eV": 0.0, "magnetic_order_without_4f_moments": "none"}, "structure": {"cell": {"a": 3.513, "c": 10.573}, "sites": [["Tm", "2a", 0, 0, 0], ["Ni", "4d", 0, 0.5, 0.25], ["B", "4e", 0, 0, 0.3584], ["C", "2b", 0, 0, 0.5]], "relaxed_in": "revPBE", "starting_structure": "a calculated one from the Materials Project", "before_relaxation": {"space_group": "I4/mmm", "cell": {"a": 3.493, "c": 10.482}, "sites": [["Tm", "2a", 0, 0, 0], ["Ni", "4d", 0, 0.5, 0.25], ["B", "4e", 0, 0, 0.358], ["C", "2b", 0, 0, 0.5]]}}, "notes_on_the_results": {"notes": ["Relaxed TmNi₂B₂C: space group I4/mmm, 6 atoms in the primitive cell, 10.87 Å³ per atom, 8.14 g/cm³", "Neighbours: Tm has 4 C at 2.48 Å, 8 B at 2.90 Å, 8 Ni at 3.17 Å and 4 Tm at 3.51 Å. Ni has 4 B at 2.10 Å, 4 Ni at 2.48 Å and 4 Tm at 3.17 Å [NiB₄ tetrahedron, angles 107 to 114°]. B has 1 C at 1.50 Å and 4 Ni at 2.10 Å. C has 2 B at 1.50 Å (180° apart) and 4 Tm at 2.48 Å.", "Formation energy: −0.502 eV per atom, from hcp Tm (space group P6_3/mmc), ferromagnetic fcc Ni (space group Fm-3m), α-rhombohedral B (space group R-3m) and graphite (space group P6_3/mmc).", "Magnetism: no moments. No lower state came from starting with parallel or opposed spins. Tm's 4f moment is left out, since its 4f electrons are held in the core.", "Band gap (revPBE): none, so it is a metal. The density of states at the Fermi level, averaged over about 0.1 eV, is 0.59 per eV per atom."]}, "run_times": {"this_calculation": ["Our DFT code, revPBE single point, 11 runs: from 4 s (6 atoms, 512 k-points, light settings) to 40 s (12 atoms, 256 k-points, spin-polarised, light settings) on 4 vCPUs, summing to 2.5 min.", "Our DFT code, revPBE relaxation (6 atoms, 576 k-points, 8 steps): 34 s on 4 vCPUs (Intel Xeon).", "Our DFT code, revPBE single point with band energies (6 atoms, 800 k-points, bands at 278 k-points): 12 s on 4 vCPUs (Intel Xeon).", "Together these used 13 vCPU-minutes."]}}